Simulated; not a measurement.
{"formula": "Ac2NiNpO8", "space_group": "P-1", "property": "electric field gradients and quadrupole couplings", "method": {"name": "r²SCAN+U (U = 2.4 eV on Ni and 1 eV on Np)", "program": "our DFT code", "known_error": "In our tests on 74 crystals, none a known magnet or with a U, 83 quadrupole couplings lay typically 10% from the measured ones, but small ones can be far off, and in four salts with nearly degenerate d orbitals Fe's Mössbauer splittings were mostly 1.6 to 3 times too large."}, "notes": ["The gradients are for atoms at rest. Vzz is the tensor's principal value of largest size. A coupling is the size of eQVzz/h, for the isotope's tabulated quadrupole moment Q (Stone, IAEA, INDC(NDS)-0833, 2021). A site's number counts its element's sites in the structure's order.", "Spin–orbit coupling is left out, which can move the gradients at and beside Np. In our tests it moved some heavy elements' by next to nothing, and Bi's in Bi₂Se₃ by over half.", "The gradient at Ni is less sure than the known error says. In our repeats of gradients over 0.3 × 10²¹ V/m² that passed our other checks, our DFT code's and VASP's sizes differed by over a quarter at 17 of 48 sites of Ni and 12 of 44 of Ir, against 4% of all others.", "We haven't compared a gradient at Ac with measurement, so the known error doesn't cover it.", "The gradients are those of the magnetic state, whose order, uneven filling of the orbitals or slight distortion can give a site a gradient or an asymmetry that the structure's symmetry forbids. Where it makes a site's atoms differ, the largest is given. An NQR line leaves out the hyperfine field of that order, which would split it.", "The remaining notes are on the crystal's structure and ground state.", "In our tests on oxides, the gap in r²SCAN with a U missed measured ones by 0.5 eV on average, and was about as often too wide as too narrow.", "With spin–orbit coupling a gap in r²SCAN+U is usually too narrow, so it needn't be nearer the real one than the gap without.", "r²SCAN+U can choose the wrong magnetic order, or give one to a crystal that really has none."], "caution": "Some of these results are doubtful; see the notes after them.", "values": {"sites": {"Ni": {"Vzz_1e21_V_per_m2": -10.4, "asymmetry": 0.46, "isotope": "61Ni", "quadrupole_coupling_size_MHz": 40.7, "highest_NQR_line_MHz": 21.1}, "Ac": {"Vzz_1e21_V_per_m2": 31.2, "asymmetry": 0.84}, "Np": {"Vzz_1e21_V_per_m2": null}, "O1": {"Vzz_1e21_V_per_m2": 9.01, "asymmetry": 0.36, "Vzz_axis": "towards a neighbouring Ni", "isotope": "17O", "quadrupole_coupling_size_MHz": 5.58, "highest_NQR_line_MHz": 1.63}, "O2": {"Vzz_1e21_V_per_m2": 4.89, "asymmetry": 0.38, "Vzz_axis": "towards a neighbouring Np", "isotope": "17O", "quadrupole_coupling_size_MHz": 3.03, "highest_NQR_line_MHz": 0.884}, "O3": {"Vzz_1e21_V_per_m2": -8.65, "asymmetry": 0.56, "Vzz_axis": "at 90° to its shortest bond (to Ni)", "isotope": "17O", "quadrupole_coupling_size_MHz": 5.36, "highest_NQR_line_MHz": 1.52}, "O4": {"Vzz_1e21_V_per_m2": 4.38, "asymmetry": 0.49, "Vzz_axis": "towards a neighbouring Np", "isotope": "17O", "quadrupole_coupling_size_MHz": 2.71, "highest_NQR_line_MHz": 0.779}}}, "structure": {"cell": {"a": 4.501, "b": 5.394, "c": 7.737, "alpha": 77.98, "beta": 83.16, "gamma": 80.15}, "sites": [["Ni", "1a", 0, 0, 0], ["Ac", "2i", 0.4398, 0.422, 0.7718], ["Np", "1b", 0, 0, 0.5], ["O", "2i", 0.0107, 0.1561, 0.7553], ["O", "2i", 0.106, 0.2867, 0.335], ["O", "2i", 0.2987, 0.7531, 0.9564], ["O", "2i", 0.3965, 0.7838, 0.4943]], "relaxed_in": "r²SCAN+U (U = 2.4 eV on Ni and 1 eV on Np)", "starting_structure": "a calculated one from the Alexandria database"}, "ground_state": {"method": "r²SCAN+U", "program": "our DFT code", "energy_above_hull_meV_per_atom": 123, "magnetic_order": "ferromagnetic", "kind_of_order_is_decided_in_this_method": false}, "notes_on_the_results": {"notes": ["In 10²¹ V/m², Vzz comes out as +60.9 (asymmetry 0.98) at Np. That isn't given as a value, since the f shell may be partly filled, and this calculation can't be relied on for which of its orbitals are filled.", "By Löwdin's projections, O1's p orbital along the axis of Vzz holds 1.49 electrons, and the two across it 1.68 each on average; O2's p orbital along the axis of Vzz holds 1.43 electrons, and the two across it 1.58 each on average; O3's p orbital along the axis of Vzz holds 1.75 electrons, and the two across it 1.58 each on average. These counts move charge from anions to cations, so they compare only between sites with like neighbours, and to about 0.03 electron. In our tests an imbalance of under 0.2 electron followed the gradient poorly.", "Where the asymmetry is near 1, Vzz's sign and axis say little.", "The remaining notes are on the crystal's structure and ground state.", "The magnetic order is undecided, since the lowest states are too close to rank with confidence.", "The electrons with a U may settle in several states, and this is the lowest that a search found in this cell."]}, "run_times": {"this_property": ["Our DFT code, r²SCAN+U single point with electric field gradients (12 atoms, 240 k-points, spin-polarised): 1.8 min on 16 vCPUs (Intel Xeon).", "Our DFT code, r²SCAN+U single point (12 atoms, 240 k-points, spin-polarised): 68 s on 16 vCPUs (Intel Xeon).", "Together these used 47 vCPU-minutes."]}}